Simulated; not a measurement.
{"material": "ZrO2 with C on 1.56% of the anion sites and compensating vacancies on 1.56% of the O sites, stress-free", "wanted": "its permittivity, stiffness and piezoelectric constants", "series": ["Fluorite oxides with 1 C on anion sites and 1 anion vacancy, in a cell of 32 formula units, stress-free: the host changes", "ZrO2 with n C on anion sites and n anion vacancies, in a cell of 32 formula units, stress-free: the number n changes"], "method": "Plane-wave PAW DFT in our DFT code, at 0 K, in a neutral periodic cell of 32 formula units, Zr32CO62, with a smooth cutoff centred at 570 eV (510 in HSE06). Structures were searched with the learned potential PET-MAD, and relaxed on the forces of r²SCAN+rVV10. Vacancies and guest anions are on the lowest sites that a search of each stress-free phase found. The search for the tetragonal phase leans against forms in which Hf and Zr lose their eighth bond, so such a form can lie lower. The cell's edges are relaxed and its angles held, but for the monoclinic one. Values in r²SCAN, PBEsol, LDA and HSE06 are each relaxed again in that functional, on its own lattice. Gaps are between the last filled and the first empty level on four k-points that include Γ, after a search for lower electronic states. Optical permittivities and Born charges are by perturbation theory, on k-points that our DFT code refines. The ions' harmonic response, the stiffness and the Berry phases are by finite differences on the k-point (¼, ¼, ¼), and in HSE06 on those four points.", "definitions": "Permittivities are relative and at fixed strain, stiffnesses are at fixed field, and piezoelectric constants are the proper ones. All are those of one domain, with no part from moving walls, hopping defects or a change of phase. Axes 1, 2 and 3 are x, y and z, which lie along or near each cell's a, b and c. In the polar phase a is the long axis, and c points along the polarisation as counted from the fluorite structure. The tetragonal phase has a cell like the fluorite's, and its fourfold axis is that of its largest shift, which is usually a. d33f is along c, with the plane across it clamped. A mean is a third of the trace. The effective polar frequency is that at which one vibration with all the Born charges' strength would give the ions' part of the permittivity. The shifts are means along axis 3, for a field or a strain along it, and linearity is tested only there. Coordinations are Hoppe's effective ones.", "known_errors": ["Mean errors of r²SCAN+rVV10 against measurements at room temperature, with marks that were set beforehand: monoclinic and polar fluorites' static permittivity, 17% on 4 values (mark 25%); bulk yttria-stabilised zirconia's static permittivity, 21% on 4 values (mark 20%) and 44% on 1 change with doping, which misses; doped tetragonal and cubic films' static permittivity, 41% on 6 values (mark 25%), which misses; yttria-stabilised zirconia's optical permittivity, 9% on 1 value (mark 10%).", "For HfO2 and its alloys alone, the sizes were off by these amounts: static permittivity −31 to +145% (8 values).", "For ZrO2 and its alloys alone, the sizes were off by these amounts: static permittivity −11 to +27% (6 values); optical permittivity +9% (1 value).", "Laboratories differ by up to about half on these permittivities. Stiffnesses, piezoelectric constants, strained films and uncompensated vacancies weren't checked against measurements.", "Against denser k-meshes, in one or two doped cells, the semilocal permittivities, stiffnesses and e33 moved by 0.2% at most, and the shears' e by under 2%, but the one k-point splits tetragonal HfO2's two equal principal values by up to 6%.", "In 16 polar cells VASP, along our DFT code's patterns of shifts, differed on average by 2.9% in the ions' part of ε33, 3.7% in e33 and 0.6% in C33.", "In 3 doped hafnias, the standard deviation between two or three quasi-random arrangements was 0 to 2% in the monoclinic phase's mean static permittivity, 1 to 5% in the polar one's, 18 to 39% in the tetragonal one's and 7 to 43% in e33.", "In 5 doped zirconias, the standard deviation between two or three quasi-random arrangements was 0 to 1% in the monoclinic phase's mean static permittivity, 1 to 10% in the polar one's, 2 to 7% in the tetragonal one's and 3 to 32% in e33."], "phases": {"polar orthorhombic (Pca2₁)": {"mean_static_permittivity": {"r²SCAN+rVV10": 27.3, "r²SCAN": 28.1, "PBEsol": 28.7, "LDA": 27.3, "HSE06": 26.8}, "static_permittivity_11_22_33": {"r²SCAN+rVV10": [21.4, 29.0, 31.6], "r²SCAN": [21.8, 30.1, 32.3], "PBEsol": [22.6, 31.1, 32.3], "LDA": [21.4, 29.1, 31.2], "HSE06": [21.0, 28.7, 30.7]}, "mean_optical_permittivity": {"r²SCAN+rVV10": 5.2, "r²SCAN": 5.18, "PBEsol": 5.68, "LDA": 5.67, "HSE06": 4.81}, "e33_C_per_m2": {"r²SCAN+rVV10": -1.2, "r²SCAN": -1.02, "PBEsol": -1.13, "LDA": -1.33, "HSE06": -0.93}, "e31_C_per_m2": {"r²SCAN+rVV10": -1.28, "r²SCAN": -1.53, "PBEsol": -1.14, "LDA": -0.66, "HSE06": -1.57}, "e32_C_per_m2": {"r²SCAN+rVV10": -1.6, "r²SCAN": -1.58, "PBEsol": -1.48, "LDA": -1.42, "HSE06": -1.46}, "e15_C_per_m2": {"r²SCAN+rVV10": -0.13, "r²SCAN": -0.18, "PBEsol": -0.13, "LDA": -0.03, "HSE06": -0.19}, "e24_C_per_m2": {"r²SCAN+rVV10": 0.88, "r²SCAN": 0.88, "PBEsol": 0.95, "LDA": 1.0, "HSE06": 0.78}, "d33_pm_per_V": {"r²SCAN+rVV10": -1.5, "r²SCAN": -0.8, "PBEsol": -1.5, "LDA": -2.5, "HSE06": -0.7}, "d31_pm_per_V": {"r²SCAN+rVV10": -1.9, "r²SCAN": -3.2, "PBEsol": -1.6, "LDA": 0.3, "HSE06": -3.5}, "d32_pm_per_V": {"r²SCAN+rVV10": -2.8, "r²SCAN": -2.6, "PBEsol": -2.7, "LDA": -2.8, "HSE06": -2.2}, "d15_pm_per_V": {"r²SCAN+rVV10": -1.7, "r²SCAN": -2.4, "PBEsol": -1.7, "LDA": -0.4, "HSE06": -2.6}, "d24_pm_per_V": {"r²SCAN+rVV10": 11.2, "r²SCAN": 11.4, "PBEsol": 12.9, "LDA": 13.0, "HSE06": 9.7}, "d33f_pm_per_V": {"r²SCAN+rVV10": -3.0, "r²SCAN": -2.56, "PBEsol": -2.93, "LDA": -3.32, "HSE06": -2.27}, "C11_C22_C33_GPa": {"r²SCAN+rVV10": [360, 402, 399], "r²SCAN": [341, 400, 400], "PBEsol": [350, 388, 385], "LDA": [384, 410, 402], "HSE06": [341, 414, 414]}, "C23_C13_C12_GPa": {"r²SCAN+rVV10": [136, 114, 144], "r²SCAN": [134, 106, 134], "PBEsol": [134, 115, 143], "LDA": [144, 133, 162], "HSE06": [137, 104, 133]}, "C44_C55_C66_GPa": {"r²SCAN+rVV10": [79, 77, 108], "r²SCAN": [78, 72, 103], "PBEsol": [74, 72, 102], "LDA": [77, 80, 111], "HSE06": [81, 71, 104]}, "Hill_bulk_and_shear_moduli_GPa": {"r²SCAN+rVV10": [216, 101], "r²SCAN": [209, 98], "PBEsol": [211, 96], "LDA": [230, 101], "HSE06": [212, 101]}, "gap_eV": {"r²SCAN+rVV10": 2.85, "r²SCAN": 2.89, "PBEsol": 2.51, "LDA": 2.47, "HSE06": 3.71}, "lattice_constants_A": {"r²SCAN+rVV10": [5.248, 5.083, 5.105], "r²SCAN": [5.264, 5.093, 5.118], "PBEsol": [5.234, 5.071, 5.092], "LDA": [5.188, 5.037, 5.054], "HSE06": [5.246, 5.077, 5.102]}, "what_explains_them_in_r²SCAN+rVV10": {"volume_per_cation_site_A3": 34.05, "density_g_per_cm3": 5.98, "by_element": {"Zr": {"coordination": 6.6, "bond_A": 2.147, "bader_charge_e": 2.67, "mean_born_charge_e": 5.36, "shift_against_O_pm_per_MV_per_cm": 1.08, "shift_against_O_pm_per_percent_of_strain": -0.91}, "O": {"coordination": 3.4, "bond_A": 2.145, "bader_charge_e": -1.35, "mean_born_charge_e": -2.71}, "C": {"coordination": 3.9, "bond_A": 2.198, "bader_charge_e": -1.96, "mean_born_charge_e": -3.53, "shift_against_O_pm_per_MV_per_cm": -0.35, "shift_against_O_pm_per_percent_of_strain": 0.61}}, "largest_shear_stress_that_the_held_shape_leaves_GPa": 0.6, "anions'_mean_polar_shift_A": 0.247, "vacancies'_and_guest_anions'_sites": [{"what": "C", "bonded_sites": ["Zr", "Zr", "Zr"], "nearest_vacancy_A": 2.7}, {"what": "anion vacancy", "bonded_sites": ["Zr", "Zr", "Zr"]}], "effective_polar_frequency_per_cm": 292, "ions'_part_of_the_permittivity_33": {"linear": 26.4, "between fields of ±1 MV/cm": 26.5}, "with_the_ions_clamped": {"e33_C_per_m2": 0.61, "C33_GPa": 435}, "ions'_part_of_e33_C_per_m2": {"linear": -1.81, "between strains of ±0.5%": -1.81}}}, "tetragonal (P4₂/nmc)": {"mean_static_permittivity": {"r²SCAN+rVV10": 45.0, "r²SCAN": 51.9, "PBEsol": 48.1, "LDA": 38.7, "HSE06": 48.7}, "static_permittivity's_principal_values": {"r²SCAN+rVV10": [19.4, 57.7, 57.8], "r²SCAN": [19.3, 66.7, 69.7], "PBEsol": [20.8, 60.8, 62.7], "LDA": [21.3, 46.2, 48.7], "HSE06": [19.4, 61.5, 65.1]}, "mean_optical_permittivity": {"r²SCAN+rVV10": 5.25, "r²SCAN": 5.22, "PBEsol": 5.75, "LDA": 5.76, "HSE06": 4.86}, "Hill_bulk_and_shear_moduli_GPa": {"r²SCAN+rVV10": [196, 71]}, "gap_eV": {"r²SCAN+rVV10": 3.0, "r²SCAN": 3.03, "PBEsol": 2.56, "LDA": 2.46, "HSE06": 3.91}, "lattice_constants_A": {"r²SCAN+rVV10": [5.178, 5.092, 5.092], "r²SCAN": [5.203, 5.103, 5.103], "PBEsol": [5.157, 5.079, 5.079], "LDA": [5.094, 5.04, 5.04], "HSE06": [5.178, 5.085, 5.085]}, "share_of_Hf_and_Zr_with_eight_bonds_of_those_that_vacancies_allow": {"r²SCAN+rVV10": 1.0, "r²SCAN": 1.0, "PBEsol": 1.0, "LDA": 1.0, "HSE06": 1.0}, "what_explains_them_in_r²SCAN+rVV10": {"volume_per_cation_site_A3": 33.56, "density_g_per_cm3": 6.065, "by_element": {"Zr": {"coordination": 6.7, "bond_A": 2.16, "bader_charge_e": 2.68, "mean_born_charge_e": 5.42, "shift_against_O_pm_per_MV_per_cm": 2.06}, "O": {"coordination": 3.4, "bond_A": 2.16, "bader_charge_e": -1.35, "mean_born_charge_e": -2.74}, "C": {"coordination": 4.0, "bond_A": 2.161, "bader_charge_e": -1.91, "mean_born_charge_e": -3.54, "shift_against_O_pm_per_MV_per_cm": 0.7}}, "largest_shear_stress_that_the_held_shape_leaves_GPa": 0.6, "anions'_mean_tetragonal_shift_along_a_b_c_A": [0.24, 0.0, 0.0], "vacancies'_and_guest_anions'_sites": [{"what": "C", "bonded_sites": ["Zr", "Zr", "Zr", "Zr"], "nearest_vacancy_A": 2.6}, {"what": "anion vacancy", "bonded_sites": ["Zr", "Zr", "Zr", "Zr"]}], "effective_polar_frequency_per_cm": 221, "ions'_part_of_the_permittivity_33": {"linear": 52.3, "between fields of ±1 MV/cm": 52.2}}}, "monoclinic (P2₁/c)": {"mean_static_permittivity": {"r²SCAN+rVV10": 19.7, "r²SCAN": 20.1, "PBEsol": 20.6, "LDA": 19.4, "HSE06": 19.3}, "static_permittivity's_principal_values": {"r²SCAN+rVV10": [16.7, 20.7, 21.7], "r²SCAN": [17.1, 21.1, 22.1], "PBEsol": [17.5, 21.6, 22.8], "LDA": [16.5, 20.3, 21.5], "HSE06": [16.8, 20.1, 21.1]}, "mean_optical_permittivity": {"r²SCAN+rVV10": 5.0, "r²SCAN": 4.97, "PBEsol": 5.44, "LDA": 5.43, "HSE06": 4.62}, "Hill_bulk_and_shear_moduli_GPa": {"r²SCAN+rVV10": [191, 91]}, "gap_eV": {"r²SCAN+rVV10": 2.75, "r²SCAN": 2.77, "PBEsol": 2.44, "LDA": 2.39, "HSE06": 3.57}, "lattice_constants_A": {"r²SCAN+rVV10": [5.318, 5.145, 5.223], "r²SCAN": [5.343, 5.164, 5.224], "PBEsol": [5.31, 5.14, 5.208], "LDA": [5.262, 5.1, 5.175], "HSE06": [5.33, 5.158, 5.2]}, "what_explains_them_in_r²SCAN+rVV10": {"angles_deg": [90.0, 90.0, 99.4], "volume_per_cation_site_A3": 35.25, "density_g_per_cm3": 5.775, "by_element": {"Zr": {"coordination": 6.6, "bond_A": 2.143, "bader_charge_e": 2.66, "mean_born_charge_e": 5.26, "shift_against_O_pm_per_MV_per_cm": 0.57}, "O": {"coordination": 3.4, "bond_A": 2.143, "bader_charge_e": -1.34, "mean_born_charge_e": -2.66}, "C": {"coordination": 3.9, "bond_A": 2.159, "bader_charge_e": -1.91, "mean_born_charge_e": -3.49, "shift_against_O_pm_per_MV_per_cm": 0.06}}, "largest_shear_stress_that_the_held_shape_leaves_GPa": 0.3, "vacancies'_and_guest_anions'_sites": [{"what": "anion vacancy", "bonded_sites": ["Zr", "Zr", "Zr"]}, {"what": "C", "bonded_sites": ["Zr", "Zr", "Zr", "Zr"], "nearest_vacancy_A": 2.5}], "effective_polar_frequency_per_cm": 351, "ions'_part_of_the_permittivity_33": {"linear": 15.6, "between fields of ±1 MV/cm": 15.6}}}}, "changes": {"from": "ZrO2, stress-free", "the polar phase's mean static permittivity": {"r²SCAN+rVV10": 2.3, "r²SCAN": 2.3, "PBEsol": 2.3, "LDA": 2.8, "HSE06": 2.0, "methods_agree_on_the_sign": "yes"}, "the polar phase's e33, in C/m²": {"r²SCAN+rVV10": 0.46, "r²SCAN": 0.46, "PBEsol": 0.43, "LDA": 0.45, "HSE06": 0.48, "methods_agree_on_the_sign": "yes"}, "the polar phase's d33 with its plane clamped, in pm/V": {"r²SCAN+rVV10": 1.43, "r²SCAN": 1.34, "PBEsol": 1.36, "LDA": 1.44, "HSE06": 1.29, "methods_agree_on_the_sign": "yes"}, "the tetragonal phase's mean static permittivity": {"r²SCAN+rVV10": -3.7, "r²SCAN": -4.9, "PBEsol": -3.4, "LDA": -1.5, "HSE06": -3.6, "methods_agree_on_the_sign": "yes"}, "the monoclinic phase's mean static permittivity": {"r²SCAN+rVV10": -0.1, "r²SCAN": 0.0, "PBEsol": 0.0, "LDA": -0.1, "HSE06": 0.1, "methods_agree_on_the_sign": "too close to tell"}}, "r²SCAN+rVV10_structure_of_the_polar_phase": {"cell_A": [[10.497, 0.0, 0.0], [0.0, 10.165, 0.0], [0.0, 0.0, 10.21]], "fractional_positions": {"Zr": "0.9871 0.9883 0.0043; 0.9849 0.9917 0.4999; 0.0156 0.7570 0.7538; 0.0152 0.7574 0.2512; 0.9838 0.4919 0.0012; 0.9799 0.4906 0.5001; 0.0101 0.2554 0.7488; 0.0150 0.2587 0.2479; 0.7703 0.9906 0.7538; 0.7663 0.9901 0.2494; 0.7214 0.7472 0.9954; 0.7383 0.7583 0.5041; 0.7537 0.4930 0.7564; 0.7620 0.4982 0.2489; 0.7375 0.2521 0.9980; 0.7357 0.2580 0.4990; 0.4863 0.9910 0.0033; 0.4836 0.9956 0.4974; 0.5199 0.7742 0.7443; 0.5174 0.7601 0.2603; 0.5072 0.4967 0.0004; 0.4859 0.4946 0.5019; 0.5121 0.2548 0.7459; 0.5162 0.2589 0.2493; 0.2638 0.9923 0.7501; 0.2648 0.9922 0.2489; 0.2389 0.7566 0.0036; 0.2359 0.7581 0.5017; 0.2494 0.4856 0.7419; 0.2685 0.4927 0.2457; 0.2389 0.2611 0.9973; 0.2342 0.2570 0.4959", "O": "0.8663 0.8520 0.8784; 0.8885 0.8558 0.6274; 0.8656 0.8585 0.3771; 0.8905 0.8600 0.1304; 0.9230 0.5959 0.8279; 0.8174 0.5930 0.5819; 0.9308 0.5947 0.3285; 0.8265 0.5957 0.0794; 0.8618 0.3572 0.8739; 0.8827 0.3530 0.6218; 0.8620 0.3603 0.3722; 0.8873 0.3565 0.1229; 0.9361 0.0889 0.8247; 0.8181 0.0903 0.5720; 0.9332 0.0931 0.3222; 0.8201 0.0880 0.0715; 0.6203 0.8993 0.8738; 0.6361 0.8964 0.6265; 0.6172 0.8970 0.3767; 0.6338 0.8879 0.1247; 0.5670 0.6660 0.5673; 0.6850 0.6590 0.3361; 0.5832 0.6413 0.1127; 0.6103 0.3690 0.8777; 0.6316 0.3945 0.6241; 0.6130 0.3948 0.3731; 0.6406 0.3880 0.1224; 0.6846 0.1542 0.8166; 0.5667 0.1609 0.5690; 0.6840 0.1587 0.3214; 0.5709 0.1529 0.0754; 0.3693 0.8515 0.8720; 0.3810 0.8644 0.6203; 0.3640 0.8599 0.3750; 0.3876 0.8556 0.1260; 0.3283 0.6017 0.5947; 0.4276 0.5961 0.3326; 0.3333 0.5941 0.0671; 0.3654 0.3855 0.8703; 0.3800 0.3576 0.6219; 0.3639 0.3601 0.3726; 0.3882 0.3530 0.1217; 0.4306 0.0934 0.8259; 0.3177 0.0952 0.5736; 0.4315 0.0934 0.3218; 0.3180 0.0906 0.0697; 0.1185 0.8921 0.8752; 0.1348 0.8913 0.6250; 0.1156 0.8918 0.3752; 0.1376 0.8918 0.1252; 0.1886 0.6542 0.8278; 0.0733 0.6513 0.5801; 0.1841 0.6562 0.3258; 0.0756 0.6547 0.0765; 0.1088 0.3909 0.8712; 0.1297 0.3897 0.6199; 0.1132 0.3935 0.3717; 0.1388 0.3938 0.1205; 0.1867 0.1638 0.8179; 0.0680 0.1567 0.5717; 0.1829 0.1581 0.3209; 0.0717 0.1587 0.0706", "C": "0.6178 0.6262 0.8519"}}, "run_times": ["one phase's search with PET-MAD, and its r²SCAN+rVV10 relaxations in our DFT code, 6 runs (95 atoms): 598 to 4,466 s each on 8 vCPUs (AMD EPYC, Intel Xeon).", "r²SCAN+rVV10 relaxations and responses to fields and strains, for 3 phases, in our DFT code (95 atoms): 6,743 s on 16 vCPUs (Intel Xeon).", "the phases relaxed again in r²SCAN, in our DFT code, with steps from PET-MAD (95 atoms): 270 s on 8 vCPUs (Intel Xeon).", "r²SCAN relaxations and responses to fields and strains, for 3 phases, in our DFT code (95 atoms): 3,730 s on 16 vCPUs (Intel Xeon Platinum 8259CL).", "the phases relaxed again in PBEsol, in our DFT code, with steps from PET-MAD (95 atoms): 89 s on 8 vCPUs (AMD EPYC).", "PBEsol relaxations and responses to fields and strains, for 3 phases, in our DFT code (95 atoms): 1,956 s on 16 vCPUs (Intel Xeon).", "the phases relaxed again in LDA, in our DFT code, with steps from PET-MAD (95 atoms): 183 s on 8 vCPUs (Intel Xeon).", "LDA relaxations and responses to fields and strains, for 3 phases, in our DFT code (95 atoms): 1,063 s on 16 vCPUs (Intel Xeon).", "HSE06 relaxations and responses to fields and strains, for 3 phases, in our DFT code (95 atoms): 355 s on one H100."]}